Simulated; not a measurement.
{"formula": "TiNbCAs", "space_group": "P6_3mc", "property": "relaxed structure and formation energy", "method": {"name": "r²SCAN", "program": "dft", "known_error": "On compounds other than oxides and halides in our tests, it missed measured formation enthalpies by 0.06 eV per atom and volumes by 1.6% on average. Its competing phases and elements may have used any of our builds. Put on one zero, their energies agreed within 0.13 meV per atom in nine of ten, but about one magnetic run in fifty ended in another state."}, "notes": ["A learned potential took the relaxation's first steps, and DFT finished it. No distortion of lower symmetry was looked for, except any that an order of spins or orbitals brings, so the crystal may be unstable against one.", "In our tests the cohesive energies of 22 transition metals missed by 0.4 eV per atom on average, and a compound carries its elements' errors in proportion.", "The states at the Fermi level are averaged over about 0.1 eV.", "The formation energy is relative to ω-Ti (lower in r²SCAN than its usual form), bcc Nb, graphite and black As (not its usual form).", "Our list of phases has no other structure of this formula, so none was compared."], "structure": {"cell": {"a": 3.276, "c": 11.858}, "sites": [["Ti", "2b", "1/3", "2/3", 0], ["Nb", "2b", "1/3", "2/3", 0.3081], ["C", "2a", 0, 0, 0.4086], ["As", "2b", "1/3", "2/3", 0.6525]], "relaxed_in": "r²SCAN", "before_relaxation": {"source": "a calculated one from the Open Quantum Materials Database", "space_group": "P6_3mc", "cell": {"a": 3.277, "c": 11.964}, "sites": [["Ti", "2b", "1/3", "2/3", 0], ["Nb", "2b", "1/3", "2/3", 0.3092], ["C", "2a", 0, 0, 0.4092], ["As", "2b", "1/3", "2/3", 0.6525]]}}, "values": {"formation_energy_eV_per_atom": -0.919, "energy_above_hull_meV_per_atom": 0, "cohesive_energy_eV_per_atom": 6.32, "band_gap_eV": 0.0, "states_at_fermi_level_per_eV_per_atom": 0.21, "unenhanced_sommerfeld_coefficient_mJ_per_K2_per_mol_of_atoms": 0.49, "density_g_per_cm3": 6.86, "volume_Å3_per_atom": 13.77, "magnetic_order": "none", "dimensions_of_bonding": 3, "is_polar": true, "nearest_neighbours_Å": {"Ti–C": 2.18, "Nb–C": 2.24, "Ti–As": 2.62}, "neighbours": {"Ti": "3 C at 2.18 Å, 3 As at 2.62 Å, 3 Nb at 2.96 Å and 6 Ti at 3.28 Å [TiC₃As₃ octahedron, angles 78 to 97°]", "Nb": "3 C at 2.24 Å, 3 As at 2.64 Å, 3 Ti at 2.96 Å and 6 Nb at 3.28 Å [NbC₃As₃ octahedron, angles 77 to 94°]", "C": "3 Ti at 2.18 Å and 3 Nb at 2.24 Å", "As": "3 Ti at 2.62 Å and 3 Nb at 2.64 Å"}, "lowest_mixture_of_other_formulas": [{"formula": "Ti2Nb4C3As3", "space_group": "C2/c", "share_of_atoms": 0.5, "formation_energy_eV_per_atom": -0.877, "structure_is_from": "OQMD"}, {"formula": "Ti4Nb2C3As3", "space_group": "C2/c", "share_of_atoms": 0.5, "formation_energy_eV_per_atom": -0.954, "structure_is_from": "OQMD"}], "energy_above_that_mixture_meV_per_atom": -4}, "notes_on_the_results": {"notes": ["The hull is built from a list of measured and predicted phases of these elements, in the same method. Most of those were relaxed by a learned potential and then loosely by DFT, which in a few left the potential's cell as it was. Where a further search of such a phase's structure and magnetic order ended lower and lowers the hull, that result counts.", "Through its 3 C and 3 As, Ti shares a face with 1 Nb, edges with 6 Ti and 3 Nb, and corners with 9 Nb. Through its 3 C and 3 As, Nb shares a face with 1 Ti, edges with 3 Ti and 6 Nb, and corners with 9 Ti.", "No lower state came from starting with parallel spins.", "Its electrons could fill whole bands, but these overlap the next by at least 0.93 eV."]}, "run_times": {"relaxation_and_ground_state": ["The learned potential PET-MAD, first guess at the structure, which DFT may not use (8 atoms): 16 s on 4 vCPUs (Intel Xeon).", "r²SCAN single point, 5 runs (8 atoms): from 10 s (363 k-points, spin-polarised, light settings) to 19 s (1,125 k-points) on 4 vCPUs (AMD EPYC), summing to 66 s.", "r²SCAN relaxation (8 atoms, 576 k-points, 5 steps): 14 s on 4 vCPUs (AMD EPYC).", "r²SCAN single point with band energies (8 atoms, 576 k-points, bands at 184 k-points): 31 s on 4 vCPUs (AMD EPYC).", "Together these used 8.5 vCPU-minutes."]}}